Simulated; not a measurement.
{"formula": "GeSiS3", "space_group": "P2_1/c", "property": "point defect", "of": {"defect": "S on Ge's site"}, "method": {"name": "HSE06 supercell at one k-point, with the atoms held where r²SCAN+rVV10 left them after a search in PBEsol, and corrected for its size", "program": "VASP 6.6.1, with our DFT code for the band gap and the permittivities, and pydefect 0.10.1 for the correction", "known_error": "This sort of defect wasn't checked systematically, but donors' levels deeper than 0.1 eV were 0.3 eV from measured ones on average, and anion vacancies' 0.5 eV."}, "notes": ["Charges from +2 to −4 were calculated, in a supercell of 60 atoms whose images lie 10.5 Å apart. There, at one mean-value k-point, away from Γ, VASP relaxed 30 defect structures with PBEsol, and then, with r²SCAN+rVV10, the best at each charge that the defect held. A relaxation stops, often at its first step in the second functional, once it is predicted to gain under 4 meV more in the first or 8 meV in the second, and that gain is counted. One that runs out of steps may have up to 50 meV left. The size correction (after Kumagai and Oba) uses a static permittivity of 5.9 to 14.5 by axis.", "The remaining notes are on the crystal's structure and ground state.", "The gap in r²SCAN+rVV10 is typically 20 to 30% too narrow, by our tests."], "caution": "Some of these results are doubtful; see the notes after them.", "values": {"stable_charges": null, "transition_levels": null}, "structure": {"cell": {"a": 7.05, "b": 10.491, "c": 6.562, "beta": 107.14}, "sites": [["Ge", "4e", 0.1244, 0.0429, 0.2774], ["Si", "4e", 0.3083, 0.7245, 0.4861], ["S", "4e", 0.0492, 0.664, 0.9], ["S", "4e", 0.2169, 0.5296, 0.4398], ["S", "4e", 0.5084, 0.7355, 0.8039]], "relaxed_in": "r²SCAN+rVV10", "starting_structure": "a calculated one from the Alexandria database"}, "ground_state": {"method": "r²SCAN+rVV10", "program": "our DFT code", "energy_above_hull_meV_per_atom": 26, "magnetic_order": "none"}, "notes_on_the_results": {"notes": ["VASP then ran HSE06 on seven of the defect's structures and on the perfect cell, with the atoms held. Those are the states that were stable in r²SCAN or might become so, and the hybrid hasn't tested any other charge. The valence-band top is the perfect cell's highest level, moved by r²SCAN's step from its k-point to the true top, and the gap of 2.9 eV is HSE06's by our DFT code.", "Its levels in HSE06 aren't settled, since not every run finished soundly.", "Counting from the valence-band top, the study from r²SCAN+rVV10's energies, in the same gap, has (+2/0) at 0.10 eV; (0/−4) at 1.63 eV.", "These further numbers aren't settled. By HSE06's own states, at +2, +1, 0, −1, −2 and −4, (+2/0) lies 0.24 eV above the valence-band top, and (0/−4) lies 1.14 eV below the conduction-band bottom."]}, "run_times": {"this_property": ["Our DFT code, r²SCAN single point, 2 runs (20 atoms): 10 s (24 k-points) and 17 s (90 k-points) on 4 vCPUs (Intel Xeon 6975P-C).", "Our DFT code, r²SCAN single point with band energies, 3 runs (20 atoms, 24 k-points): from 11 s (bands at 17 k-points) to 36 s (bands at 78 k-points) on 4 vCPUs, summing to 65 s.", "Our DFT code, r²SCAN single point with band energies (20 atoms, 48 k-points, bands at 4 k-points): 3 s on one H100 GPU.", "Our DFT code, HSE06 single point with band energies (20 atoms, 24 k-points, bands at 2 k-points): 3.9 min on 16 vCPUs (AMD EPYC).", "Our DFT code, r²SCAN DFPT Γ-point phonons, permittivity and Born charges with their ground state (20 atoms, 32 k-points, further k-points of its own for the field's response): 2.5 min on 4 vCPUs (AMD EPYC 9R45).", "pydefect, finite-size charge corrections, 35 runs: 2 to 3 s each on 4 vCPUs (AMD EPYC), summing to 82 s.", "Its runs, timed or not, include those on the perfect crystal, and the semilocal search for the defect's structures."]}}